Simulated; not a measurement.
{"property": "binding of a point defect to a dislocation", "host": "AlN", "host_structure": "wurtzite", "dislocation": "perfect basal screw dislocation", "burgers_vector": "1/3⟨11-20⟩, 3.11 Å long", "line": "⟨11-20⟩", "form": "shuffle set, in the middle of a six-membered ring (rings as seen along the line)", "defect": "Sn in place of Al", "series": ["Substitutes for Al, and its vacancy, at the perfect basal screw dislocation (shuffle set) in AlN, by defect", "Sn in place of Al at the dislocations of AlN, by dislocation"], "definition": "The defect's energy in the perfect crystal less that at its best place found at the core, each over the same cell without it, so that a positive value means attraction. The defect is defined by the atoms added and removed, and may take any shape. The main value has the Fermi level at the middle of each method's own gap, and on each side the charge that HSE06 makes stable there, among those found. The cores' own bands keep their filling.", "cell": "A periodic cell of 576 atoms, 12.4 Å long along the line, has two straight dislocations of opposite sign. Each lies 15 Å from the nearest other, and the cell was strained to cancel its mean stress, except along the line. They were begun undissociated, and the cell is too small for widely split partials. One dislocation takes the defect.", "method": "Plane-wave PAW DFT in our DFT code, at 0 K, with no vibrations or spin–orbit coupling. Every run has a cutoff of 330 eV (the middle of its fade, and below the program's default for many elements) and Gaussian smearing of 0.01 eV. r²SCAN relaxed the structures, at its own lattice. The values in HSE06 and a dielectric-dependent r²SCAN hybrid (23.6% exact exchange, which is 1/ε∞ in r²SCAN) are single points on those. Each supercell's energy follows our DFT code's search for lower electronic states, magnetic ones included. The reference is a perfect supercell of 576 atoms with the same length along the line. Forces are under 0.02 eV/Å, at the k-point (¼, ¼, ¼). Charged cells have Kumagai and Oba's correction, with r²SCAN's static permittivity (a mean of 8.2), and the two cells are aligned by the potential at the atoms farthest from the cores. A charge counts only where our own test finds its carriers bound to the defect, and not spread through the cell or along a core. A carrier that only a hybrid's own relaxation would trap is missed.", "search": "At the core the learned potential PET-MAD made 57 relaxations, from unlike sites and from random leaps. At each charge of the main search another learned potential relaxed 34 starts. DFT relaxed 24 structures: the lowest of those and some sites picked for their strain or bonding, and at other charges its own lowest and some with a bond opened. The perfect crystal was searched likewise, with 6 in DFT.", "known_errors": "This kind of calculation missed its small check against measurements. In Si, r²SCAN binds neutral O 44% and neutral B 90% more strongly than measured, and neutral Au 53% more weakly, though measurements average over sites. A weaker check of sites, mostly against images of nitride alloys, passed with 9 of 10: in eight cases in GaN, AlN and diamond (four from one experiment) r²SCAN puts the solute on the observed side of the core, as its size alone would, and in GaN it picks the dislocation that gathers more Al, but not the one that gathers more Mg. Binding energies in other hosts, and the charge levels, are unchecked. In 15 repeats, a cell with 1.8 times the atoms changed r²SCAN's binding by 0.025 eV (3%) on average, and by up to 0.08 eV (20%) for a charged dopant in GaAs. In 5, a longer line changed it by 0.016 eV (1%) on average. In 29 random cases, two searches from different seeds, one twice as wide and neither with exchanges of atoms, gave main values within 0.05 eV in 25. For a vacancy and an interstitial in SiC they differed by 0.6 and 0.7 eV (19 and 66%). In 6 cases the energy at some charge differed by over 0.1 eV, so the other charges and the levels are less sure. On 67 bindings in 14 semiconductors, r²SCAN in VASP differed by 0.024 eV (2%) on average, and at most by 0.18 eV (43%), for Cu in InP. That leaves out five in which VASP ended in another spin state, and those in which it gave no value. In 58 tests of r²SCAN, PBEsol and RPBE on small cells, these settings gave forces within 0.5% of those at 600 eV with the default cores.", "charge": {"at_the_core": 1, "in_the_perfect_crystal": 1}, "binding_energy_eV": {"r²SCAN": 0.86, "HSE06": 0.8, "dielectric-dependent r²SCAN hybrid": 0.83}, "agreement": "All find attraction. They span 0.06 eV, or 7% of their mean size.", "by_charge": {"+1": {"r²SCAN at the core": "4 N at 2.06–2.13 Å, 0.0 μB", "r²SCAN in the perfect crystal": "4 N at 2.03–2.05 Å, 0.0 μB", "binding_eV": {"r²SCAN": 0.86, "HSE06": 0.8}}, "0": {"r²SCAN at the core": "4 N at 2.14–2.40 Å, 1.0 μB", "r²SCAN in the perfect crystal": "4 N at 2.11–2.17 Å, 1.0 μB", "binding_eV": {"r²SCAN": 1.57}}, "−1": {"r²SCAN at the core": "3 N at 2.14–2.23 Å, 0.0 μB", "r²SCAN in the perfect crystal": "4 N at 2.16–2.68 Å, 0.0 μB", "binding_eV": {"r²SCAN": 2.2, "HSE06": 2.14}}, "−2": {"r²SCAN at the core": "3 N + 2 Al at 2.20–2.60 Å, 1.0 μB", "r²SCAN in the perfect crystal": "not calculated"}, "−3": {"r²SCAN at the core": "3 N + 2 Al at 2.25–2.70 Å, 0.0 μB", "r²SCAN in the perfect crystal": "not calculated"}}, "charge_levels": {"about": "Transitions between the charges that count, in eV above the perfect crystal's valence edge, so with no shallow, hydrogen-like ones. HSE06 has only the charges that r²SCAN makes stable, or nearly so, in or near its gap, at the core or in the crystal. The core's are given only within the window in which the clean core stays neutral, as judged by the clean array's bands and by opening a bond to trap two carriers, with like trials of one. Here it's narrowed by a deeper trap, which separate runs found by relaxing a guest's charged form without the guest.", "r²SCAN": {"crystal's_gap": 4.91, "in_the_perfect_crystal": {"+1/−1": 3.92}, "window": [0.28, 4.6], "at_the_core": {"+1/−1": 3.25, "−1/−2": 4.42, "−2/−3": 4.52}, "binding_eV_with_the_Fermi_level_at_the_window's_ends": [0.86, 2.46]}, "HSE06": {"crystal's_gap": 5.59, "in_the_perfect_crystal": {"+1/−1": 4.51}, "window": [0.27, 5.17], "at_the_core": {"+1/−1": 3.84, "−1/−3": 5.01}, "binding_eV_with_the_Fermi_level_at_the_window's_ends": [0.8, 2.46]}}, "by_place": {"about": "r²SCAN's binding at each unlike place that it relaxed, with the charge +1 there and in the perfect crystal.", "columns": ["x from the core's middle (Å)", "y", "the clean site's volume (% over the crystal's)", "nearest atoms", "binding (eV)"], "rows": [[1.0, -0.8, 3.4, "4 N at 2.06–2.13 Å", 0.86], [-0.7, 1.6, 2.7, "4 N at 2.05–2.12 Å", 0.5], [-1.7, -0.8, 0.8, "4 N at 2.03–2.12 Å", 0.43], [1.9, 1.6, -0.3, "4 N at 2.03–2.08 Å", 0.14], [7.3, 6.6, 0.0, "4 N at 2.03–2.04 Å", 0.0, "between the dislocations"]]}, "structures_in_r²SCAN": {"about": "Of the main states. Atoms are given in Å from the guest, with z along the line, and at the core y normal to (0001). The crystal's nearest neighbours are 1.89 Å apart. A Löwdin charge depends on its basis, and suits only a comparison of the two places.", "clean_core": {"period_ang": 3.11, "in_6.21_ang_of_line": {"rings_of_3_4_5_or_7_atoms": {}, "atoms_without_their_four_usual_neighbours": {}}, "shortest_and_longest_bonds_ang": {"Al–N": [1.84, 2.08]}, "least_and_greatest_bond_angle_deg": [91, 133]}, "at_the_core": {"ang_from_the_core's_middle": 1.3, "clean_site's_Voronoi_volume_percent_over_the_crystal's": 3.4, "clean_site's_neighbours": {"N": 4}, "electron's_potential_energy_at_the_clean_site_over_the_far_atoms'_eV": -0.65, "nearest_atoms": "4 N at 2.06–2.13 Å", "ang_off_its_site": 0.04, "host_atoms_that_moved_over_0.3_bonds": 0, "Lowdin_charge_e": 1.47, "moment_added_to_the_cell_muB": 0.0, "charge_correction_eV": 0.11, "atoms": ["Sn 0.00 0.00 0.00", "N 1.07 -0.62 1.65", "N 1.05 -0.63 -1.69", "N -1.81 -0.62 -0.88", "N 0.00 2.02 0.68", "Al -2.78 0.05 0.56", "N -1.67 -0.56 2.23", "Al 0.98 2.58 -0.91", "N 0.05 -3.03 -0.22", "Al 1.01 -2.52 1.41", "N -0.02 1.89 -2.43", "Al 2.81 0.01 -1.41", "Al -1.77 -2.53 -0.64", "Al 0.03 0.00 3.18", "Al 0.03 0.00 -3.20", "Al 1.00 -2.53 -1.77", "Al 2.82 0.02 1.75", "N -2.74 1.89 -0.06", "Al -1.78 2.54 1.38"]}, "in_the_perfect_crystal": {"nearest_atoms": "4 N at 2.03–2.05 Å", "ang_off_its_site": 0.02, "host_atoms_that_moved_over_0.3_bonds": 0, "Lowdin_charge_e": 1.47, "moment_added_to_the_cell_muB": 0.0, "charge_correction_eV": 0.12, "atoms": ["Sn 0.00 0.00 0.00", "N -0.97 -0.63 -1.67", "N -0.97 -0.63 1.67", "N 1.93 -0.63 0.00", "N 0.00 2.05 0.00", "N 0.00 -3.03 0.00", "Al -0.92 -2.54 1.59", "Al -0.92 -2.54 -1.59", "Al 1.83 -2.54 0.00", "Al -0.92 2.56 -1.59", "Al 1.84 2.56 0.00", "Al -0.92 2.56 1.59", "Al 0.00 0.02 -3.17", "Al 0.00 0.02 3.17", "Al 2.75 0.02 -1.59", "Al 2.75 0.02 1.59", "Al -2.75 0.02 1.58", "Al -2.75 0.02 -1.58"]}}, "run_times": ["r²SCAN relaxation of the host alone in the dipole's cell, with a search for lower electronic states, in our DFT code (576 atoms): 324 s on 16 vCPUs (AMD EPYC).", "a search of a defect's sites and shapes, with the learned potential PET-MAD, 2 runs (576 atoms): 337 to 355 s each on 16 vCPUs (Intel Xeon).", "r²SCAN relaxation of the defect in the dipole's cell, with a search for lower electronic states, in our DFT code, 24 runs (576 atoms): 19 to 75 s each on one H100.", "relaxations with a learned potential, and not DFT, 9 runs (576 atoms): 5 to 19 s each on one shared H100.", "r²SCAN relaxation of the host after the guest has left, in the dipole's cell, with a search for lower electronic states, in our DFT code, 3 runs (576 atoms): 21 to 29 s each on one H100.", "HSE06 single point of the defect in the dipole's cell, with a search for lower electronic states, in our DFT code, 5 runs (576 atoms): 30 to 37 s each on one H100.", "HSE06 single point of the host alone in the dipole's cell, with a search for lower electronic states, in our DFT code (576 atoms): 27 s on one H200.", "r²SCAN relaxation of carriers that the clean core traps, in the dipole's cell, with a search for lower electronic states, in our DFT code, 4 runs (576 atoms): 396 to 1,771 s each on 16 vCPUs (AMD EPYC, Intel Xeon).", "HSE06 single point of carriers that the clean core traps, in the dipole's cell, with a search for lower electronic states, in our DFT code (576 atoms): 1,418 s on 32 vCPUs (AMD EPYC).", "dielectric-dependent r²SCAN hybrid single point of the defect in the dipole's cell, with a search for lower electronic states, in our DFT code (576 atoms): 42 s on one H100.", "dielectric-dependent r²SCAN hybrid single point of the host alone in the dipole's cell, with a search for lower electronic states, in our DFT code (576 atoms): 50 s on one H200.", "r²SCAN relaxation of the host alone in the perfect supercell, with a search for lower electronic states, in our DFT code (576 atoms): 280 s on 16 vCPUs (AMD EPYC).", "r²SCAN relaxation of the defect in the perfect supercell, with a search for lower electronic states, in our DFT code, 6 runs (576 atoms): 21 to 50 s each on one H100.", "HSE06 single point of the defect in the perfect supercell, with a search for lower electronic states, in our DFT code, 2 runs (576 atoms): 31 to 35 s each on one H100.", "HSE06 single point of the host alone in the perfect supercell, with a search for lower electronic states, in our DFT code (576 atoms): 33 s on one H100.", "dielectric-dependent r²SCAN hybrid single point of the defect in the perfect supercell, with a search for lower electronic states, in our DFT code (576 atoms): 41 s on one H100.", "dielectric-dependent r²SCAN hybrid single point of the host alone in the perfect supercell, with a search for lower electronic states, in our DFT code (576 atoms): 37 s on one H200."]}